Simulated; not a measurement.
{"formula": "LiCu3S2", "space_group": "Ibam", "property": "band gap", "method": {"name": "HSE06, without phonons or spin–orbit coupling, but for the values that name the coupling", "program": "dft", "known_error": "In our tests on 80 compounds of Cu or Ag, HSE06 missed the measured gap by 0.35 eV on average, and was usually too narrow."}, "caution": "The crystal's structure or ground state is in some doubt; see the notes after the results.", "values": {"band_gap_eV": 2.15, "gap_type": "direct", "valence_top_at": "Γ", "conduction_bottom_at": "Γ", "least_direct_gap_eV": 2.15, "band_gap_with_spin_orbit_eV": 2.14}, "structure": {"cell": {"a": 6.604, "b": 10.963, "c": 5.904}, "sites": [["Li", "4a", 0, 0, 0.25], ["Cu", "4d", 0.5, 0, 0], ["Cu", "8e", 0.25, 0.25, 0.25], ["S", "8j", 0.229, 0.1092, 0]], "relaxed_in": "r²SCAN", "starting_structure": "a calculated one, made by putting other elements into a structure from the Materials Project or the Crystallography Open Database and relaxing it with the learned potential PET-OMat"}, "ground_state": {"method": "r²SCAN", "program": "dft", "energy_above_hull_meV_per_atom": 54, "band_gap_eV": 1.21, "magnetic_order": "none"}, "notes_on_the_results": {"notes": ["The gap with spin–orbit coupling is HSE06's, less the 0.01 eV that the coupling takes from the gap in r²SCAN on this structure.", "The remaining notes are on the crystal's structure and ground state.", "Another structure of this formula, one built by analogy in space group C2/m, lies 8 meV per atom below the crystal."]}, "run_times": {"this_property": ["HSE06 single point with band energies (12 atoms, 75 k-points, bands at 4 k-points): 19 s on 16 vCPUs (Intel Xeon 6975P-C).", "r²SCAN+SOC single point with band energies (12 atoms, 48 k-points, with a search for the band edges over many further k-points): 19 s on 16 vCPUs (Intel Xeon).", "Together these used 10 vCPU-minutes.", "Of these, the runs added for a study of the band edges with spin–orbit coupling (methods run: r²SCAN+SOC) used 5.1 vCPU-minutes.", "A calculation may also rest on runs that weren't added for it."]}}